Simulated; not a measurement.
{"formula": "Sc4MgAg", "space_group": "P4/mmm", "property": "relaxed structure and formation energy", "method": {"name": "r²SCAN", "program": "dft", "known_error": "On alloys and other crystals with few anions or none in our tests, it missed measured formation enthalpies by 0.05 eV per atom and volumes by 1.5% on average. Its competing phases and elements may have used any of our builds. Put on one zero, their energies agreed within 0.13 meV per atom in nine of ten, but about one magnetic run in fifty ended in another state."}, "notes": ["A learned potential took the relaxation's first steps, and DFT finished it. No distortion of lower symmetry was looked for, except any that an order of spins or orbitals brings, so the crystal may be unstable against one.", "The hull is built from a list of measured and predicted phases of these elements, in the same method. Most of those were relaxed by a learned potential and then loosely by DFT, which in a few left the potential's cell as it was.", "In our tests the cohesive energies of 22 transition metals missed by 0.4 eV per atom on average, and a compound carries its elements' errors in proportion.", "The states at the Fermi level are averaged over about 0.1 eV.", "A label such as Sc1 counts that element's sites, in the structure's order.", "The formation energy is relative to hcp Sc (ferromagnetic in r²SCAN, unlike the real metal; the moments lower that metal by about 40 meV per Sc atom), hcp Mg and fcc Ag.", "Our list of phases has no other structure of this formula, so none was compared.", "r²SCAN can give a metal moments that are too large, or that the real one lacks, and can choose the wrong order."], "caution": "Some of these results are doubtful; see the notes after them.", "structure": {"cell": {"a": 3.367, "c": 12.098}, "sites": [["Sc", "2g", 0, 0, 0.3552], ["Sc", "2h", 0.5, 0.5, 0.1745], ["Mg", "1a", 0, 0, 0], ["Ag", "1d", 0.5, 0.5, 0.5]], "relaxed_in": "r²SCAN", "before_relaxation": {"source": "a calculated one from the Alexandria database", "space_group": "P4/mmm", "cell": {"a": 3.33, "c": 12.378}, "sites": [["Sc", "2g", 0, 0, 0.3521], ["Sc", "2h", 0.5, 0.5, 0.1741], ["Mg", "1a", 0, 0, 0], ["Ag", "1d", 0.5, 0.5, 0.5]]}}, "values": {"formation_energy_eV_per_atom": -0.092, "energy_above_hull_meV_per_atom": 20, "cohesive_energy_eV_per_atom": 3.54, "band_gap_eV": 0.0, "states_at_fermi_level_per_eV_per_atom": 0.67, "unenhanced_sommerfeld_coefficient_mJ_per_K2_per_mol_of_atoms": 1.58, "density_g_per_cm3": 3.78, "volume_Å3_per_atom": 22.86, "magnetic_order": "ferromagnetic", "kind_of_order_is_decided_in_this_method": false, "net_moment_μB_per_formula_unit": 2.7, "dimensions_of_bonding": 3, "is_polar": false, "nearest_neighbours_Å": {"Sc–Ag": 2.96, "Sc–Mg": 3.18}, "neighbours": {"Sc1": "4 Ag at 2.96 Å and 9 Sc (4 at 3.23, 4 at 3.37 and 1 at 3.50 Å)", "Sc2": "4 Mg at 3.18 Å and 8 Sc (4 at 3.23 and 4 at 3.37 Å) [cuboctahedron]", "Mg": "8 Sc at 3.18 Å and 4 Mg at 3.37 Å [cuboctahedron]", "Ag": "8 Sc at 2.96 Å and 4 Ag at 3.37 Å [distorted cuboctahedron]"}, "lowest_mixture_of_other_formulas": [{"formula": "Sc2Ag", "space_group": "Fd-3m", "share_of_atoms": 0.5, "formation_energy_eV_per_atom": -0.195, "structure_is_from": "Alexandria"}, {"formula": "Sc4Mg3", "space_group": "I4/mmm", "share_of_atoms": 0.389, "formation_energy_eV_per_atom": -0.036, "structure_is_from": "Alexandria"}, {"formula": "Sc", "share_of_atoms": 0.111}], "energy_above_that_mixture_meV_per_atom": 20}, "notes_on_the_results": {"notes": ["The magnetic order is undecided, since the lowest states are too close to rank with confidence."]}, "run_times": {"relaxation_and_ground_state": ["The learned potential PET-MAD, first guess at the structure, which DFT may not use (6 atoms): 14 s on 4 vCPUs (AMD EPYC).", "r²SCAN single point, 10 runs: from 7 s (6 atoms, 324 k-points, light settings) to 41 s (12 atoms, 162 k-points, spin-polarised, light settings) on 4 vCPUs (AMD EPYC), summing to 3.3 min.", "r²SCAN single point, 5 runs (spin-polarised): from 15 s (12 atoms, 338 k-points) to 48 s (24 atoms, 96 k-points, light settings) on 16 vCPUs (AMD EPYC), summing to 2.2 min.", "r²SCAN relaxation, 2 runs (spin-polarised, 6 steps): 12 s (6 atoms, 256 k-points) and 32 s (12 atoms, 338 k-points) on 16 vCPUs (AMD EPYC).", "r²SCAN single point, 4 runs (spin-polarised, light settings): from 30 s to 90 s (both of those: 6 atoms, 324 k-points) on 4 vCPUs (AMD EPYC), summing to 4.3 min.", "r²SCAN single point, 3 runs (12 atoms, 192 k-points, spin-polarised, light settings): 28 to 34 s each on 16 vCPUs (AMD EPYC), summing to 91 s.", "r²SCAN single point with band energies (6 atoms, 676 k-points, bands at 175 k-points, spin-polarised): 7 s on 16 vCPUs (AMD EPYC).", "Together these used 1.7 vCPU-hours."]}}